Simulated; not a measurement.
{"formula": "(NH4)2Cd3(SO4)3(OH)2·2H2O", "space_group": "Cmc2_1", "property": "refractive index and optical absorption", "method": {"name": "r²SCAN+rVV10 by independent particles, moved to HSE06's gap, without excitons, local fields, phonons or spin–orbit coupling", "program": "dft", "known_error": "In our tests on 54 crystals with direct gaps over 1.2 eV, it missed the refractive index measured below the gap by 3% on average, while Abbe numbers were about a quarter too high, and absorption near the edge was often only half the measured."}, "notes": ["Local fields would lower the index and the absorption most for light polarised perpendicular to its layers. In our tests on four layered semiconductors, that index less the one within the layers was 0.2 to 0.6 too high, so a large birefringence may be half the real one, and a small one many times too small or of the wrong sign.", "The remaining notes are on the crystal's structure and ground state.", "The gap in r²SCAN+rVV10 is typically 20 to 30% too narrow, by our tests."], "structure": {"cell": {"a": 18.708, "b": 7.858, "c": 9.939}, "sites": [["N", "8b", 0.1977, 0.0368, 0.0019], ["H", "4a", 0, 0.1804, 0.482], ["H", "4a", 0, 0.4725, 0.2309], ["H", "8b", 0.0942, 0.1707, 0.28], ["H", "8b", 0.1583, 0.0345, 0.4567], ["H", "8b", 0.1732, 0.2429, 0.2837], ["H", "8b", 0.1811, 0.1591, 1.0172], ["H", "8b", 0.2142, 0.0195, 0.5899], ["H", "8b", 0.2407, 0.0341, 0.9376], ["Cd", "4a", 0, 0.1889, 0.744], ["Cd", "8b", 0.089, 0.4535, 0.4508], ["S", "4a", 0, 0.1919, 0.0744], ["S", "8b", 0.1779, 0.2932, 0.7365], ["O", "4a", 0, 0.0684, 0.9619], ["O", "4a", 0, 0.0999, 0.2061], ["O", "4a", 0, 0.2866, 0.532], ["O", "4a", 0, 0.46, 0.8122], ["O", "8b", 0.065, 0.2988, 0.0704], ["O", "8b", 0.1222, 0.1594, 0.7446], ["O", "8b", 0.131, 0.2153, 0.3397], ["O", "8b", 0.1625, 0.4147, 0.6274], ["O", "8b", 0.1819, 0.3868, 0.8673], ["O", "8b", 0.2473, 0.2081, 0.7117]], "relaxed_in": "r²SCAN+rVV10", "starting_structure": "a calculated one from the Materials Project"}, "values": {"refractive_index_at_long_wavelengths": 1.62, "electronic_permittivity": 2.61, "refractive_index_at_589_nm": 1.63, "refractive_index_at_589_nm_by_polarisation": {"along a": 1.64, "along b": 1.63, "along c": 1.62}, "birefringence_at_long_wavelengths": 0.012, "birefringence_at_589_nm": 0.012, "abbe_number": 69, "onset_of_direct_absorption_at_1_per_μm_eV": 5.79, "onset_above_band_gap_eV": 0.36, "onset_of_direct_absorption_at_10_per_μm_eV": 7.56, "direct_absorption_at_589_nm_per_μm": 0, "efficiency_of_an_ideal_solar_cell_0.5_μm_thick_by_direct_absorption_percent": 0.0}, "ground_state": {"method": "r²SCAN+rVV10", "program": "dft", "energy_above_hull_meV_per_atom": 1, "magnetic_order": "none"}, "notes_on_the_results": {"notes": ["Every transition is moved up by 1.27 eV, which makes the least direct gap 5.44 eV, as in HSE06. That is also its band gap, to within 0.02 eV.", "The transition across r²SCAN+rVV10's least direct gap, at Γ, is weak: its Kane energy 2|p|²/m is 0.14 eV, as a mean over polarisations (0.00 along a, 0.00 along b and 0.43 along c). The first transition at that point whose mean Kane energy is 1 eV or more lies 2.03 eV higher.", "Direct absorption that is under 1 per μm, but can still matter in a thick piece, begins at the least direct gap of 5.44 eV.", "Some polarisation reaches 1 per μm at 5.60 eV, and at 6.25 eV all of them do, a spread of 0.65 eV. By axis, it is first reached at 6.25 eV along a, 5.84 eV along b and 5.60 eV along c.", "Up to 12 eV, the mean ε₂, smoothed by 0.1 eV, has a peak of 1.2 at 8.6 eV.", "The onsets share the error of HSE06's gap. In our tests on crystals other than halides to which it gave 4 to 6 eV, HSE06 missed 14 measured band gaps by 0.4 eV on average, nearly always too narrow, and 28 edges of absorption by as much, either way."]}, "run_times": {"this_property": ["HSE06 single point with band energies (76 atoms, 6 k-points, bands at 6 k-points): 79 s on 16 vCPUs (AMD EPYC).", "r²SCAN+rVV10 single point with independent-particle optics (76 atoms, 24 k-points, 12-point k-mesh for the optics, 378 bands, k·p interpolation between the k-points): 77 s on 16 vCPUs (AMD EPYC).", "r²SCAN+rVV10 single point with independent-particle optics (76 atoms, 24 k-points, 1 k-point for the optics, 113 empty bands): 38 s on 16 vCPUs (AMD EPYC).", "Together these used 52 vCPU-minutes."]}}